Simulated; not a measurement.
{"formula": "La3Ir2Zn4", "space_group": "C2/m", "property": "optical response and colour of a metal", "method": {"name": "r²SCAN", "program": "dft", "known_error": "In our tests on 21 metals, its reflectance near 633 nm missed the measured one by 4 percentage points in the median, but by 19 to 28 in copper, TiN and AuAl₂, and in an earlier test by 38 in VN."}, "notes": ["The spectrum is that of independent particles, without local fields or spin–orbit coupling. The free electrons' damping isn't calculated, but taken as 0.1 eV. The transitions between bands are smeared by 0.1 eV, and their lifetimes, which would smooth peaks and dips, are left out.", "A reflectance is a flat surface's at normal incidence, and the colour is that of its mirror reflection in daylight. They and ε are means over polarisations. The film is free-standing and has that mean ε, and the sunlight is AM1.5G. The sphere is far smaller than the wavelength, and a value for a range is a mean over photon energy. The dip is the lowest clear local minimum from 390 to 750 nm, and its place is only rough.", "r²SCAN misplaces the f levels of La, so the transitions from or to them are unreliable.", "The lowest plasmon is taken as the first energy at which ε₁ rises through zero with an ε₂ under 2, or under 5 if that zero is sharp. The strongest peak of energy loss can lie far higher. Over 8 eV ε₁ often grazes zero, so the plasmon can be many eV wide, and another zero could have counted. Its energy hasn't been tested against measurement."], "structure": {"cell": {"a": 11.528, "b": 4.24, "c": 8.695, "beta": 110.25}, "sites": [["La", "2a", 0, 0, 0], ["La", "4i", 0.3144, 0, 0.3524], ["Ir", "4i", 0.3884, 0, 0.7311], ["Zn", "4i", 0.0345, 0, 0.372], ["Zn", "4i", 0.2785, 0, 0.9438]], "relaxed_in": "r²SCAN", "starting_structure": "a calculated one from the Alexandria database"}, "values": {"unscreened_plasma_energy_of_free_electrons_eV": 3.69, "least_unscreened_plasma_energy_over_polarisations_eV": 3.14, "polarisation_of_plasmon_and_onset": "in the direction in which the crystal conducts best", "lowest_plasmon_eV": 12.78, "interband_onset_eV": null, "reflectance_percent": {"450 nm": 51, "550 nm": 48, "633 nm": 53, "650 nm": 55}, "permittivity_at_633_nm": {"ε1": -3.6, "ε2": 14}, "dip_in_reflectance": {"wavelength_nm": 560, "reflectance_percent": 48}, "interband_ε2": {"0.5 eV": 91, "0.75 eV": 62, "1 eV": 36, "1.25 eV": 27, "1.5 eV": 21, "2 eV": 14, "3 eV": 14, "5 eV": 5.9}, "plasmonic_quality_−ε1/ε2_at_633_nm": 0.26, "colour_CIELAB": {"L*": 76, "a*": 3, "b*": -2, "C*": 3}, "sunlight_absorbed_by_an_opaque_piece_percent": 39, "daylight_through_a_10_nm_film_percent": 30, "width_of_hyperbolic_range_eV": 0.0, "absorption_of_a_small_sphere_in_water_um2_per_um3": {"400 to 700 nm": 18, "700 to 1350 nm": 5.6}, "mean_interband_ε2_from_800_to_2500_nm": 44}, "ground_state": {"method": "r²SCAN", "program": "dft", "energy_above_hull_meV_per_atom": 18, "magnetic_order": "none"}, "notes_on_the_results": {"notes": ["The free electrons' plasma energy is 3.69 eV (4.4 along b, 3.4 at 31° from c and 3.1 at 52° from a). The plasmon is given for light polarised in the direction in which the crystal conducts best. With the transitions between bands, the lowest plasmon lies at 12.78 eV, where that polarisation's ε₁ rises through zero and ε₂, with the free electrons' part, is 0.83.", "For light polarised in the direction in which the crystal conducts best, the ε₂ of the transitions between bands is already over 1 at 0.3 eV, the lowest energy that is looked at, so no onset is given. A clear window, in which it stays under 1 just above the plasmon, is looked for only where the plasmon lies under 5 eV.", "At 633 nm, depending on the polarisation, the reflectance runs from 51 to 57%, a contrast of 6 points.", "The absorption of a small sphere of it in water has no strong, clear peak between 0.5 and 5 eV, but rises to 82 μm² per μm³ by 5 eV. The sphere's plasmon needs ε₁ near −3.5 and a small ε₂.", "From 2.09 eV to 2.97 eV, ε₁ is negative for one polarisation and positive for another. But to count as hyperbolic it has to be larger in size than ε₂ in both, and no such range is 0.05 eV wide. Within that stretch it comes nearest at 2.35 eV, where ε is −3.1 + 18i along b and 1.7 + 14i at 28° from a."]}, "run_times": {"this_property": ["r²SCAN single point with independent-particle optics (9 atoms, 375 k-points, 162 bands, k·p interpolation between the k-points): 56 s on 16 vCPUs (AMD EPYC)."]}}